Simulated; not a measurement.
{"formula": "Ni5(SeO3)4Br2", "space_group": "P-1", "property": "electric field gradients and quadrupole couplings", "method": {"name": "r²SCAN+U (U = 2.4 eV on Ni)", "program": "our DFT code", "known_error": "In our tests on 74 crystals, none a known magnet or with a U, 83 quadrupole couplings lay typically 10% from the measured ones, but small ones can be far off, and in four salts with nearly degenerate d orbitals Fe's Mössbauer splittings were mostly 1.6 to 3 times too large."}, "notes": ["The gradients are for atoms at rest. Vzz is the tensor's principal value of largest size. A coupling is the size of eQVzz/h, for the isotope's tabulated quadrupole moment Q (Stone, IAEA, INDC(NDS)-0833, 2021). A site's number counts its element's sites in the structure's order.", "The gradients are those of the magnetic state, whose order, uneven filling of the orbitals or slight distortion can give a site a gradient or an asymmetry that the structure's symmetry forbids. Where it makes a site's atoms differ, the largest is given. An NQR line leaves out the hyperfine field of that order, which would split it.", "The remaining notes are on the crystal's structure and ground state.", "In our tests on oxides of divalent Mn or Ni, the gap in r²SCAN with a U was mostly too narrow, by up to 1.8 eV.", "r²SCAN+U can choose the wrong magnetic order, or give one to a crystal that really has none."], "caution": "Some of these results are doubtful; see the notes after them.", "structure": {"cell": {"a": 6.451, "b": 7.651, "c": 7.696, "alpha": 68.08, "beta": 74.01, "gamma": 81.64}, "sites": [["Ni", "1a", 0, 0, 0], ["Ni", "2i", 0.1314, 0.6913, 0.4173], ["Ni", "2i", 0.3232, 0.8748, 0.6474], ["Se", "2i", 0.206, 0.1652, 0.2301], ["Se", "2i", 0.3401, 0.3058, 0.6889], ["Br", "2i", 0.2015, 0.6649, 0.0227], ["O", "2i", 0.0413, 0.7991, 0.63], ["O", "2i", 0.1633, 0.4049, 0.5439], ["O", "2i", 0.1598, 0.9595, 0.2096], ["O", "2i", 0.2657, 0.0775, 0.7826], ["O", "2i", 0.3595, 0.0934, 0.3934], ["O", "2i", 0.4223, 0.7006, 0.4773]], "relaxed_in": "r²SCAN+U (U = 2.4 eV on Ni)", "starting_structure": "a measured one from the Crystallography Open Database"}, "values": {"sites": {"Ni1": {"Vzz_1e21_V_per_m2": 8.44, "asymmetry": 0.21, "isotope": "61Ni", "quadrupole_coupling_size_MHz": 33.0, "highest_NQR_line_MHz": 16.6}, "Ni2": {"Vzz_1e21_V_per_m2": 5.06, "asymmetry": 0.1, "isotope": "61Ni", "quadrupole_coupling_size_MHz": 19.8, "highest_NQR_line_MHz": 9.94}, "Ni3": {"Vzz_1e21_V_per_m2": -3.16, "asymmetry": 0.33, "isotope": "61Ni", "quadrupole_coupling_size_MHz": 12.4, "highest_NQR_line_MHz": 6.31}, "Se1": {"Vzz_1e21_V_per_m2": -36.4, "asymmetry": 0.05}, "Se2": {"Vzz_1e21_V_per_m2": -36.1, "asymmetry": 0.07}, "Br": {"Vzz_1e21_V_per_m2": -17.2, "asymmetry": 0.2, "Vzz_axis": "at 75° to its shortest bond (to Ni)", "isotope": "79Br", "quadrupole_coupling_size_MHz": 128, "highest_NQR_line_MHz": 64.6}, "O1": {"Vzz_1e21_V_per_m2": 14.3, "asymmetry": 0.68, "isotope": "17O", "quadrupole_coupling_size_MHz": 8.86, "highest_NQR_line_MHz": 2.47}, "O2": {"Vzz_1e21_V_per_m2": 13.7, "asymmetry": 0.52, "isotope": "17O", "quadrupole_coupling_size_MHz": 8.45, "highest_NQR_line_MHz": 2.42}, "O3": {"Vzz_1e21_V_per_m2": 13.5, "asymmetry": 0.61, "isotope": "17O", "quadrupole_coupling_size_MHz": 8.33, "highest_NQR_line_MHz": 2.35}, "O4": {"Vzz_1e21_V_per_m2": 14.2, "asymmetry": 0.51, "isotope": "17O", "quadrupole_coupling_size_MHz": 8.78, "highest_NQR_line_MHz": 2.52}, "O5": {"Vzz_1e21_V_per_m2": 14.3, "asymmetry": 0.43, "isotope": "17O", "quadrupole_coupling_size_MHz": 8.85, "highest_NQR_line_MHz": 2.57}, "O6": {"Vzz_1e21_V_per_m2": 13.9, "asymmetry": 0.38, "isotope": "17O", "quadrupole_coupling_size_MHz": 8.58, "highest_NQR_line_MHz": 2.51}}}, "ground_state": {"method": "r²SCAN+U", "program": "our DFT code", "energy_above_hull_meV_per_atom": 0, "magnetic_order": "antiferromagnetic"}, "notes_on_the_results": {"notes": ["By Löwdin's projections, Br's p orbital along the axis of Vzz holds 1.94 electrons, and the two across it 1.83 each on average. These counts move charge from anions to cations, so they compare only between sites with like neighbours, and to about 0.03 electron. In our tests an imbalance of under 0.2 electron followed the gradient poorly.", "The gradient at Ni1, Ni2 and Ni3 is less sure than the known error says. In our repeats of gradients over 0.3 × 10²¹ V/m² that passed our other checks, our DFT code's and VASP's sizes differed by over a quarter at 17 of 48 sites of Ni and 12 of 44 of Ir, against 4% of all others."]}, "run_times": {"this_property": ["Our DFT code, r²SCAN+U single point with electric field gradients (46 atoms, 72 k-points, spin-polarised): 5.0 min on 16 vCPUs (AMD EPYC).", "Our DFT code, r²SCAN+U single point (46 atoms, 72 k-points, spin-polarised): 6.1 min on 16 vCPUs (AMD EPYC).", "Together these used 3.0 vCPU-hours."]}}